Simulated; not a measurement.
{"series": "N going under Al₃Ta(110)", "what_changes": "the coverage", "about": "These values are gathered from the members' own records, and the series may have further members that aren't given here. A pair of members is compared in the methods that have both. The methods disagree on it if two put it in opposite orders, each by more than any stated margin, and it's otherwise too close to tell if one is within that margin. Signs are counted likewise. A percentage is null where the mean size is within the margin. Agreement between methods doesn't show that they're right.", "quantities": [{"quantity": "the shallow state's energy over that on the face, in eV", "methods_and_checks": ["Plane-wave PAW DFT in VASP 6.6.1, with its usual datasets at 450 eV. rev-vdW-DF2 made the structures, from the proposals of the learned potential PET-MAD. RPBE, BEEF-vdW and r²SCAN+rVV10 are single points on those, with all lengths scaled to each one's own lattice. The face is an ideal one, in a small cell with no other defect, and energies are electronic unless they say otherwise. The shallow zone is the first 2 to 3 Å under the face, and the deep one the next as many. The values are for one atom going under, while any others stay on the face. Our check against measurements, mostly quoted ones, had only lone atoms in pure metals, with no halogen and only two on a lattice site. It added the interstitials' zero-point energies. For the deepest H's energy against the enthalpy of solution in the bulk, in 14 cases (H), rev-vdW-DF2 was off by a mean 0.11 eV (24% of their mean size), and by 21% in the changes between them, which met our mark. The first figure is 42% in RPBE, 52% in BEEF-vdW and 23% in r²SCAN+rVV10. For the face's state against the deepest, beside the enthalpy of segregation, in 15 cases (C, S, Si and H), rev-vdW-DF2 was off by a mean 0.29 eV (23% of their mean size), and by 56% in the changes between them, which missed our mark. The first figure is 25% in RPBE, 25% in BEEF-vdW and 30% in r²SCAN+rVV10. Those on a lattice site were off by 0.70 eV (50%) and 0.75 eV (79%), against measurements that we had marked beforehand as weak. For the barriers against measured ones, most of which are of diffusion in the bulk and were set beside the inner hop's, in 15 cases (C, H, N and O), rev-vdW-DF2 was off by a mean 0.24 eV (18% of their mean size), and by 34% in the changes between them, which missed our mark. The first figure is 17% in RPBE, 19% in BEEF-vdW and 19% in r²SCAN+rVV10."], "members": [{"member": "1.4 on each nm²", "note": "The top before the shallow state may be too high, as another route couldn't be settled in DFT. Its proposed saddle didn't converge.", "rev-vdW-DF2": 0.94, "RPBE": 1.17, "BEEF-vdW": 1.21, "r²SCAN+rVV10": 1.13}, {"member": "4.3 on each nm²", "rev-vdW-DF2": 0.14, "RPBE": 0.13, "BEEF-vdW": 0.13, "r²SCAN+rVV10": 0.08}], "agreement": {"margin": 0.05, "all methods": {"on_each_member's_sign": {"agree": 2, "disagree": 0}, "on_each_pair's_order": {"agree": 1, "disagree": 0}}, "RPBE against rev-vdW-DF2": {"on_each_member's_sign": {"agree": 2, "disagree": 0}, "on_each_pair's_order": {"agree": 1, "disagree": 0}, "mean_difference": 0.11, "mean_absolute_difference_as_percent_of_the_mean_size": 22.2, "mean_absolute_difference_in_changes_between_members_as_percent_of_their_mean_size": 30.0}, "BEEF-vdW against rev-vdW-DF2": {"on_each_member's_sign": {"agree": 2, "disagree": 0}, "on_each_pair's_order": {"agree": 1, "disagree": 0}, "mean_difference": 0.13, "mean_absolute_difference_as_percent_of_the_mean_size": 25.9, "mean_absolute_difference_in_changes_between_members_as_percent_of_their_mean_size": 35.0}, "r²SCAN+rVV10 against rev-vdW-DF2": {"on_each_member's_sign": {"agree": 2, "disagree": 0}, "on_each_pair's_order": {"agree": 1, "disagree": 0}, "mean_difference": 0.065, "mean_absolute_difference_as_percent_of_the_mean_size": 23.1, "mean_absolute_difference_in_changes_between_members_as_percent_of_their_mean_size": 31.2}}}, {"quantity": "the deep state's energy over that on the face, in eV", "methods_and_checks": ["Plane-wave PAW DFT in VASP 6.6.1, with its usual datasets at 450 eV. rev-vdW-DF2 made the structures, from the proposals of the learned potential PET-MAD. RPBE, BEEF-vdW and r²SCAN+rVV10 are single points on those, with all lengths scaled to each one's own lattice. The face is an ideal one, in a small cell with no other defect, and energies are electronic unless they say otherwise. The shallow zone is the first 2 to 3 Å under the face, and the deep one the next as many. The values are for one atom going under, while any others stay on the face. Our check against measurements, mostly quoted ones, had only lone atoms in pure metals, with no halogen and only two on a lattice site. It added the interstitials' zero-point energies. For the deepest H's energy against the enthalpy of solution in the bulk, in 14 cases (H), rev-vdW-DF2 was off by a mean 0.11 eV (24% of their mean size), and by 21% in the changes between them, which met our mark. The first figure is 42% in RPBE, 52% in BEEF-vdW and 23% in r²SCAN+rVV10. For the face's state against the deepest, beside the enthalpy of segregation, in 15 cases (C, S, Si and H), rev-vdW-DF2 was off by a mean 0.29 eV (23% of their mean size), and by 56% in the changes between them, which missed our mark. The first figure is 25% in RPBE, 25% in BEEF-vdW and 30% in r²SCAN+rVV10. Those on a lattice site were off by 0.70 eV (50%) and 0.75 eV (79%), against measurements that we had marked beforehand as weak. For the barriers against measured ones, most of which are of diffusion in the bulk and were set beside the inner hop's, in 15 cases (C, H, N and O), rev-vdW-DF2 was off by a mean 0.24 eV (18% of their mean size), and by 34% in the changes between them, which missed our mark. The first figure is 17% in RPBE, 19% in BEEF-vdW and 19% in r²SCAN+rVV10."], "members": [{"member": "1.4 on each nm²", "note": "The top before the shallow state may be too high, as another route couldn't be settled in DFT. Its proposed saddle didn't converge.", "rev-vdW-DF2": 1.13, "RPBE": 1.36, "BEEF-vdW": 1.37, "r²SCAN+rVV10": 1.26}, {"member": "4.3 on each nm²", "rev-vdW-DF2": 1.06, "RPBE": 1.1, "BEEF-vdW": 1.17, "r²SCAN+rVV10": 1.1}], "agreement": {"margin": 0.05, "all methods": {"on_each_member's_sign": {"agree": 2, "disagree": 0}, "on_each_pair's_order": {"agree": 1, "disagree": 0}}, "RPBE against rev-vdW-DF2": {"on_each_member's_sign": {"agree": 2, "disagree": 0}, "on_each_pair's_order": {"agree": 1, "disagree": 0}, "mean_difference": 0.135, "mean_absolute_difference_as_percent_of_the_mean_size": 12.3, "mean_absolute_difference_in_changes_between_members_as_percent_of_their_mean_size": 271.4}, "BEEF-vdW against rev-vdW-DF2": {"on_each_member's_sign": {"agree": 2, "disagree": 0}, "on_each_pair's_order": {"agree": 1, "disagree": 0}, "mean_difference": 0.175, "mean_absolute_difference_as_percent_of_the_mean_size": 16.0, "mean_absolute_difference_in_changes_between_members_as_percent_of_their_mean_size": 185.7}, "r²SCAN+rVV10 against rev-vdW-DF2": {"on_each_member's_sign": {"agree": 2, "disagree": 0}, "on_each_pair's_order": {"agree": 1, "disagree": 0}, "mean_difference": 0.085, "mean_absolute_difference_as_percent_of_the_mean_size": 7.8, "mean_absolute_difference_in_changes_between_members_as_percent_of_their_mean_size": 128.6}}}, {"quantity": "the barrier from the face to the shallow state, in eV", "methods_and_checks": ["Plane-wave PAW DFT in VASP 6.6.1, with its usual datasets at 450 eV. rev-vdW-DF2 made the structures, from the proposals of the learned potential PET-MAD. RPBE, BEEF-vdW and r²SCAN+rVV10 are single points on those, with all lengths scaled to each one's own lattice. The face is an ideal one, in a small cell with no other defect, and energies are electronic unless they say otherwise. The shallow zone is the first 2 to 3 Å under the face, and the deep one the next as many. The values are for one atom going under, while any others stay on the face. Our check against measurements, mostly quoted ones, had only lone atoms in pure metals, with no halogen and only two on a lattice site. It added the interstitials' zero-point energies. For the deepest H's energy against the enthalpy of solution in the bulk, in 14 cases (H), rev-vdW-DF2 was off by a mean 0.11 eV (24% of their mean size), and by 21% in the changes between them, which met our mark. The first figure is 42% in RPBE, 52% in BEEF-vdW and 23% in r²SCAN+rVV10. For the face's state against the deepest, beside the enthalpy of segregation, in 15 cases (C, S, Si and H), rev-vdW-DF2 was off by a mean 0.29 eV (23% of their mean size), and by 56% in the changes between them, which missed our mark. The first figure is 25% in RPBE, 25% in BEEF-vdW and 30% in r²SCAN+rVV10. Those on a lattice site were off by 0.70 eV (50%) and 0.75 eV (79%), against measurements that we had marked beforehand as weak. For the barriers against measured ones, most of which are of diffusion in the bulk and were set beside the inner hop's, in 15 cases (C, H, N and O), rev-vdW-DF2 was off by a mean 0.24 eV (18% of their mean size), and by 34% in the changes between them, which missed our mark. The first figure is 17% in RPBE, 19% in BEEF-vdW and 19% in r²SCAN+rVV10."], "members": [{"member": "1.4 on each nm²", "note": "The top before the shallow state may be too high, as another route couldn't be settled in DFT. Its proposed saddle didn't converge.", "rev-vdW-DF2": 1.74, "RPBE": 1.94, "BEEF-vdW": 1.94, "r²SCAN+rVV10": 1.94}, {"member": "4.3 on each nm²", "rev-vdW-DF2": 1.18, "RPBE": 1.13, "BEEF-vdW": 1.15, "r²SCAN+rVV10": 1.25}], "agreement": {"margin": 0.05, "all methods": {"on_each_member's_sign": {"agree": 2, "disagree": 0}, "on_each_pair's_order": {"agree": 1, "disagree": 0}}, "RPBE against rev-vdW-DF2": {"on_each_member's_sign": {"agree": 2, "disagree": 0}, "on_each_pair's_order": {"agree": 1, "disagree": 0}, "mean_difference": 0.075, "mean_absolute_difference_as_percent_of_the_mean_size": 8.6, "mean_absolute_difference_in_changes_between_members_as_percent_of_their_mean_size": 44.6}, "BEEF-vdW against rev-vdW-DF2": {"on_each_member's_sign": {"agree": 2, "disagree": 0}, "on_each_pair's_order": {"agree": 1, "disagree": 0}, "mean_difference": 0.085, "mean_absolute_difference_as_percent_of_the_mean_size": 7.9, "mean_absolute_difference_in_changes_between_members_as_percent_of_their_mean_size": 41.1}, "r²SCAN+rVV10 against rev-vdW-DF2": {"on_each_member's_sign": {"agree": 2, "disagree": 0}, "on_each_pair's_order": {"agree": 1, "disagree": 0}, "mean_difference": 0.135, "mean_absolute_difference_as_percent_of_the_mean_size": 9.2, "mean_absolute_difference_in_changes_between_members_as_percent_of_their_mean_size": 23.2}}}, {"quantity": "the barrier from the shallow state to the deep state, in eV", "methods_and_checks": ["Plane-wave PAW DFT in VASP 6.6.1, with its usual datasets at 450 eV. rev-vdW-DF2 made the structures, from the proposals of the learned potential PET-MAD. RPBE, BEEF-vdW and r²SCAN+rVV10 are single points on those, with all lengths scaled to each one's own lattice. The face is an ideal one, in a small cell with no other defect, and energies are electronic unless they say otherwise. The shallow zone is the first 2 to 3 Å under the face, and the deep one the next as many. The values are for one atom going under, while any others stay on the face. Our check against measurements, mostly quoted ones, had only lone atoms in pure metals, with no halogen and only two on a lattice site. It added the interstitials' zero-point energies. For the deepest H's energy against the enthalpy of solution in the bulk, in 14 cases (H), rev-vdW-DF2 was off by a mean 0.11 eV (24% of their mean size), and by 21% in the changes between them, which met our mark. The first figure is 42% in RPBE, 52% in BEEF-vdW and 23% in r²SCAN+rVV10. For the face's state against the deepest, beside the enthalpy of segregation, in 15 cases (C, S, Si and H), rev-vdW-DF2 was off by a mean 0.29 eV (23% of their mean size), and by 56% in the changes between them, which missed our mark. The first figure is 25% in RPBE, 25% in BEEF-vdW and 30% in r²SCAN+rVV10. Those on a lattice site were off by 0.70 eV (50%) and 0.75 eV (79%), against measurements that we had marked beforehand as weak. For the barriers against measured ones, most of which are of diffusion in the bulk and were set beside the inner hop's, in 15 cases (C, H, N and O), rev-vdW-DF2 was off by a mean 0.24 eV (18% of their mean size), and by 34% in the changes between them, which missed our mark. The first figure is 17% in RPBE, 19% in BEEF-vdW and 19% in r²SCAN+rVV10."], "members": [{"member": "1.4 on each nm²", "note": "The top before the shallow state may be too high, as another route couldn't be settled in DFT. Its proposed saddle didn't converge.", "rev-vdW-DF2": 1.26, "RPBE": 1.22, "BEEF-vdW": 1.18, "r²SCAN+rVV10": 1.32}, {"member": "4.3 on each nm²", "rev-vdW-DF2": 1.57, "RPBE": 1.53, "BEEF-vdW": 1.65, "r²SCAN+rVV10": 1.82}], "agreement": {"margin": 0.05, "all methods": {"on_each_member's_sign": {"agree": 2, "disagree": 0}, "on_each_pair's_order": {"agree": 1, "disagree": 0}}, "RPBE against rev-vdW-DF2": {"on_each_member's_sign": {"agree": 2, "disagree": 0}, "on_each_pair's_order": {"agree": 1, "disagree": 0}, "mean_difference": -0.04, "mean_absolute_difference_as_percent_of_the_mean_size": 2.8, "mean_absolute_difference_in_changes_between_members_as_percent_of_their_mean_size": 0.0}, "BEEF-vdW against rev-vdW-DF2": {"on_each_member's_sign": {"agree": 2, "disagree": 0}, "on_each_pair's_order": {"agree": 1, "disagree": 0}, "mean_difference": 0.0, "mean_absolute_difference_as_percent_of_the_mean_size": 5.7, "mean_absolute_difference_in_changes_between_members_as_percent_of_their_mean_size": 51.6}, "r²SCAN+rVV10 against rev-vdW-DF2": {"on_each_member's_sign": {"agree": 2, "disagree": 0}, "on_each_pair's_order": {"agree": 1, "disagree": 0}, "mean_difference": 0.155, "mean_absolute_difference_as_percent_of_the_mean_size": 11.0, "mean_absolute_difference_in_changes_between_members_as_percent_of_their_mean_size": 61.3}}}]}